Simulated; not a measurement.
{"material": "amorphous SiO₂/largely crystalline HfO₂ with an oxide layer of 75% C and 25% Lu", "family": "dipole layers between amorphous silica and largely crystalline hafnia", "design": {"dopant": "Lu", "codopant": "C", "share": 75}, "added_cations_1e14_per_cm2": {"C": 5.44, "Lu": 1.81}, "method": "Learned potentials made this structure. NEP89 quenched the two films, and PET-MAD relaxed them, and then, with every mass set to 25 u, melted the middle of the stack at 5000 K, held it at 3200 K for 4.5 ps, cooled it to 1400 K in 9 ps and then to 100 K, and relaxed it. r²SCAN at 500 eV (PAW, Γ point, dipole correction) then relaxed it for up to 12 steps, towards 0.12 eV/Å. Atoms tagged 0 stayed where the potentials put them, and those tagged 2 moved as one body. The undoped stacks' and crystalline oxides' values were calculated beforehand in the DFT code, with the same PAW files. A threshold shift is the vacuum step of a blank, which is the same stack with a layer of HfO₂, less this stack's. In trials with C alone, no chain of bonds joined the silica to the hafnia in 12 of 16 cells. The shift of such a cell is that of two separate faces with the oxide between them, and not of a bonded gate stack. About half of the carbon was free CO₂.", "check_against_measurements": "This method missed its check: for six elements, differences between mean shifts were 0.32 V off, where 0.25 was allowed and predicting no change gives 0.44. That supports a large change's direction, and not its size. The other quantities are unchecked. No measured shift was compared for C. No measured shift was compared for Lu.", "limits": "There is no silicon channel, gate metal or fixed charge, and the layer was put at the interface by hand. The potentials have no explicit long-range electrostatics. PET-MAD's energies favour large dipoles more than r²SCAN's do, so it probably exaggerates differences between layers. The slab's free faces can set its gap. The melt's height is fixed by an assumed volume for each oxide, which the added thickness mostly repeats.", "note": "This is one small glass. Its step scatters from glass to glass by 0.6 to 1.2 V, depending on the layer, so only the mean of many is a prediction. A state's shares are as the DFT code divides it among the atoms, and another division would give other shares.", "zero_of_the_shifts": "The blank only adds HfO₂ to HfO₂, which should shift nothing, yet its vacuum step lies 0.26 ± 0.05 V from that of the stack with no layer, for an unknown cause. So the zero of these shifts is unsure by about that much, and those from the blank were mostly more negative than the measured ones.", "threshold_shift_of_all_cells_V": {"mean": -0.466, "standard_error": 0.112, "cells": 119, "mean_from_the_stack_with_no_layer": -0.196}, "r2SCAN": {"vacuum_step_hafnia_less_silica_eV": 1.384, "slab_gap_eV": 1.767, "highest_filled_state_shares": {"O": 0.92, "Si": 0.0, "Hf": 0.04, "Lu": 0.04, "C": 0.0}, "lowest_empty_state_shares": {"O": 0.45, "Si": 0.05, "Hf": 0.0, "Lu": 0.0, "C": 0.5}, "threshold_shift_V": -2.766, "largest_force_left_eV_per_angstrom": 0.372, "dopants": {"C": {"effective_coordination_number": 2.32, "oxygen_bond_angstrom": 1.202, "share_of_its_oxygens_on_Si": 0.21, "share_of_its_oxygens_on_Hf": 0.21}, "Lu": {"effective_coordination_number": 4.65, "oxygen_bond_angstrom": 2.163, "share_of_its_oxygens_on_Si": 0.4, "share_of_its_oxygens_on_Hf": 0.5}}, "Si_O_Si_bridges": 44, "oxygens_on_one_Si": 8, "O_O_bonds": 0}, "structure_from_the_learned_potentials": {"cell_angstrom": [10.5, 10.5, 30.0], "elements": "O O O O O O O O Si O Si O O O Si O Si O O Si O Si O O Si Si Si O O O Si O O O Si O Si O O O Si O O O O O O O O Si Si Si Si O Si O O O O Si O O Si O Si O Si O O O Si Si Hf O O Hf Hf O O O O Hf O O O O O Hf O Hf O O O O Hf O O Hf O Hf O Hf O O O O O O Hf O O O O Hf Hf Hf O Hf O O Hf O O O Hf O Hf O O O Hf Hf O O Hf O Hf O O O Hf O Hf O Lu O C O C O O O O O C C C O O Lu O O O O C O O", "tags": "00101010110110110010100000011110010101010110100010100010111100111010101121212222121221211112112121121212221122221211212211212212212211211112121111111111111111111111111", "positions_angstrom": [[5.346, 7.885, 5.492], [6.791, 5.822, 5.893], [6.98, 0.111, 10.471], [0.037, 2.566, 6.708], [5.802, 7.843, 14.116], [3.437, 4.273, 8.127], [7.242, 8.485, 12.105], [1.665, 0.792, 5.74], [2.264, 9.89, 11.182], [6.717, 2.42, 9.746], [1.586, 2.216, 6.502], [7.472, 5.06, 10.101], [2.259, 8.359, 11.592], [2.336, 8.826, 7.238], [7.647, 1.142, 9.4], [1.703, 3.345, 9.916], [7.77, 0.373, 6.341], [4.191, 5.452, 5.869], [7.209, 5.931, 12.67], [1.474, 7.513, 7.715], [5.751, 3.893, 11.656], [8.383, 5.905, 6.162], [7.542, 0.557, 7.936], [5.347, 9.317, 7.689], [9.937, 8.491, 5.952], [5.214, 8.133, 8.803], [2.143, 9.734, 5.877], [1.965, 5.714, 10.968], [3.869, 2.95, 13.976], [4.008, 7.694, 9.892], [9.895, 0.35, 10.788], [5.153, 6.782, 7.888], [8.458, 3.424, 8.028], [3.764, 10.385, 14.733], [2.932, 2.97, 8.942], [4.964, 1.347, 11.804], [5.375, 6.476, 6.291], [9.157, 9.388, 10.643], [8.534, 5.994, 7.787], [0.99, 0.018, 10.51], [9.028, 3.075, 6.53], [9.593, 2.622, 14.268], [10.036, 4.865, 9.693], [8.937, 9.77, 6.042], [2.195, 4.742, 18.766], [9.098, 7.178, 5.416], [3.725, 9.862, 5.436], [1.899, 6.135, 6.935], [9.24, 1.318, 9.664], [8.52, 4.809, 8.898], [7.518, 9.091, 10.688], [2.922, 4.879, 6.696], [5.168, 9.394, 6.06], [10.449, 7.977, 7.407], [9.649, 2.813, 12.708], [0.84, 8.941, 5.173], [6.638, 8.228, 9.612], [0.311, 3.81, 12.047], [9.834, 1.251, 12.119], [0.816, 4.49, 10.655], [6.382, 10.398, 5.627], [2.355, 1.893, 7.889], [2.536, 7.163, 10.461], [4.163, 2.525, 9.834], [7.242, 4.666, 11.684], [8.192, 1.866, 5.833], [5.473, 2.63, 10.719], [2.261, 3.598, 5.904], [1.496, 7.463, 9.293], [8.988, 4.465, 5.678], [7.13, 7.457, 13.361], [8.47, 8.706, 15.63], [3.862, 2.407, 24.402], [9.3, 3.035, 19.68], [2.573, 4.16, 24.772], [7.465, 7.332, 18.491], [1.196, 4.159, 23.302], [0.074, 9.409, 23.005], [7.854, 5.902, 22.811], [7.849, 9.404, 22.81], [7.304, 8.015, 16.611], [3.859, 9.407, 24.402], [5.507, 6.653, 18.579], [5.327, 5.908, 23.004], [5.013, 7.657, 24.823], [9.316, 6.408, 17.851], [2.6, 9.407, 22.819], [5.702, 5.77, 20.512], [9.757, 1.196, 17.461], [10.414, 1.19, 19.229], [5.337, 0.423, 17.008], [7.818, 7.656, 24.763], [6.528, 0.579, 21.162], [3.972, 4.489, 20.735], [1.196, 7.66, 23.304], [1.918, 7.327, 18.802], [2.568, 0.657, 24.773], [3.867, 7.807, 18.442], [3.762, 9.541, 19.447], [3.864, 5.907, 24.4], [0.785, 9.774, 19.066], [6.448, 4.158, 23.297], [4.069, 1.655, 19.823], [10.259, 7.66, 24.827], [5.015, 4.158, 24.824], [2.57, 7.66, 24.775], [6.598, 9.277, 19.052], [1.368, 4.211, 21.235], [9.107, 9.407, 24.394], [2.604, 5.911, 22.818], [0.077, 2.409, 23.006], [5.323, 9.409, 23.007], [3.749, 3.168, 16.862], [9.109, 2.408, 24.395], [5.453, 0.558, 18.889], [2.134, 9.452, 20.574], [5.01, 0.658, 24.826], [7.631, 2.356, 20.63], [7.817, 0.66, 24.759], [10.257, 0.658, 24.823], [2.876, 2.779, 20.764], [9.02, 8.349, 19.46], [7.82, 4.16, 24.772], [3.981, 7.004, 20.528], [6.44, 0.659, 23.294], [7.851, 2.416, 22.811], [0.068, 8.002, 18.13], [0.08, 5.91, 23.01], [10.262, 4.156, 24.825], [1.507, 0.808, 21.086], [1.194, 0.659, 23.302], [9.109, 5.906, 24.397], [1.273, 6.626, 13.906], [9.876, 8.75, 16.431], [6.443, 7.659, 23.293], [7.836, 10.17, 15.335], [2.327, 5.927, 20.632], [1.32, 7.684, 21.225], [3.964, 8.348, 16.634], [2.602, 2.405, 22.82], [8.851, 4.393, 18.191], [5.324, 2.409, 23.006], [7.748, 9.438, 20.71], [8.992, 0.559, 20.486], [8.541, 1.738, 15.867], [6.783, 2.029, 18.929], [3.972, 0.612, 11.545], [1.561, 9.679, 14.768], [4.934, 2.622, 14.29], [6.562, 4.02, 21.218], [1.202, 6.699, 16.219], [0.406, 4.045, 17.662], [1.511, 2.662, 19.023], [3.77, 10.407, 10.461], [1.226, 6.67, 15.057], [2.655, 10.014, 14.789], [3.858, 4.292, 16.598], [6.704, 7.552, 21.098], [7.438, 5.412, 19.255], [5.598, 9.242, 15.757], [6.003, 2.278, 14.58], [8.471, 7.729, 14.295], [3.967, 5.408, 16.307], [2.962, 0.442, 12.354], [1.355, 3.851, 18.46], [8.262, 3.494, 12.119], [8.032, 3.585, 16.718]]}, "structure_after_r2SCAN": {"cell_angstrom": [10.5, 10.5, 30.0], "elements": "O O O O O O O O Si O Si O O O Si O Si O O Si O Si O O Si Si Si O O O Si O O O Si O Si O O O Si O O O O O O O O Si Si Si Si O Si O O O O Si O O Si O Si O Si O O O Si Si Hf O O Hf Hf O O O O Hf O O O O O Hf O Hf O O O O Hf O O Hf O Hf O Hf O O O O O O Hf O O O O Hf Hf Hf O Hf O O Hf O O O Hf O Hf O O O Hf Hf O O Hf O Hf O O O Hf O Hf O Lu O C O C O O O O O C C C O O Lu O O O O C O O", "tags": "00101010110110110010100000011110010101010110100010100010111100111010101121212222121221211112112121121212221122221211212211212212212211211112121111111111111111111111111", "positions_angstrom": [[5.346, 7.885, 5.492], [6.791, 5.822, 5.893], [7.016, 0.028, 10.519], [0.037, 2.566, 6.708], [5.871, 7.661, 14.071], [3.437, 4.273, 8.127], [7.392, 8.307, 12.087], [1.665, 0.792, 5.74], [2.26, 9.855, 11.212], [6.678, 2.32, 9.755], [1.586, 2.216, 6.502], [7.461, 4.982, 10.086], [2.26, 8.322, 11.611], [2.336, 8.826, 7.238], [7.642, 1.07, 9.434], [1.687, 3.337, 9.884], [7.77, 0.373, 6.341], [4.191, 5.452, 5.869], [7.288, 5.783, 12.645], [1.474, 7.513, 7.715], [5.758, 3.828, 11.655], [8.383, 5.905, 6.162], [7.542, 0.557, 7.936], [5.347, 9.317, 7.689], [9.937, 8.491, 5.952], [5.214, 8.133, 8.803], [2.143, 9.734, 5.877], [1.968, 5.679, 10.926], [4.294, 2.445, 14.611], [3.991, 7.69, 9.868], [9.927, 0.279, 10.736], [5.153, 6.782, 7.888], [8.458, 3.424, 8.028], [3.872, 9.735, 14.448], [2.932, 2.97, 8.942], [4.925, 1.348, 11.861], [5.375, 6.476, 6.291], [9.196, 9.319, 10.56], [8.534, 5.994, 7.787], [1.025, -0.049, 10.442], [9.028, 3.075, 6.53], [9.64, 2.474, 14.237], [10.033, 4.869, 9.68], [8.937, 9.77, 6.042], [1.698, 4.43, 18.696], [9.098, 7.178, 5.416], [3.725, 9.862, 5.436], [1.899, 6.135, 6.935], [9.241, 1.262, 9.64], [8.52, 4.809, 8.898], [7.565, 8.999, 10.702], [2.922, 4.879, 6.696], [5.168, 9.394, 6.06], [10.449, 7.977, 7.407], [9.67, 2.704, 12.692], [0.84, 8.941, 5.173], [6.636, 8.203, 9.6], [0.301, 3.74, 12.017], [9.898, 1.155, 12.072], [0.802, 4.462, 10.656], [6.382, 10.398, 5.627], [2.355, 1.893, 7.889], [2.528, 7.142, 10.467], [4.144, 2.488, 9.836], [7.269, 4.537, 11.671], [8.192, 1.866, 5.833], [5.447, 2.567, 10.741], [2.261, 3.598, 5.904], [1.499, 7.463, 9.287], [8.988, 4.465, 5.678], [7.215, 7.285, 13.362], [8.498, 8.322, 15.705], [3.534, 1.971, 24.348], [9.052, 2.612, 19.69], [2.246, 3.724, 24.718], [7.266, 6.86, 18.511], [0.869, 3.723, 23.248], [-0.253, 8.974, 22.952], [7.527, 5.466, 22.757], [7.521, 8.968, 22.757], [7.309, 7.598, 16.617], [3.531, 8.971, 24.349], [5.292, 6.199, 18.531], [5.0, 5.472, 22.95], [4.685, 7.221, 24.769], [9.153, 5.946, 17.959], [2.273, 8.972, 22.765], [5.422, 5.321, 20.457], [9.646, 0.728, 17.488], [10.187, 0.764, 19.305], [5.102, 0.153, 16.892], [7.491, 7.22, 24.71], [6.198, 0.16, 21.087], [3.665, 4.065, 20.602], [0.868, 7.224, 23.25], [1.765, 6.96, 18.691], [2.24, 0.222, 24.72], [3.713, 7.441, 18.423], [3.521, 9.167, 19.408], [3.537, 5.471, 24.346], [0.522, 9.342, 19.125], [6.12, 3.723, 23.243], [3.789, 1.225, 19.793], [9.932, 7.224, 24.773], [4.687, 3.722, 24.77], [2.243, 7.224, 24.721], [6.286, 8.865, 18.928], [1.094, 3.782, 21.178], [8.78, 8.971, 24.341], [2.277, 5.475, 22.764], [-0.251, 1.974, 22.952], [4.996, 8.974, 22.953], [3.838, 2.956, 17.376], [8.782, 1.972, 24.342], [5.177, 0.203, 18.811], [1.918, 9.025, 20.571], [4.683, 0.223, 24.772], [7.355, 1.925, 20.601], [7.49, 0.224, 24.706], [9.93, 0.222, 24.77], [2.599, 2.345, 20.742], [8.726, 7.954, 19.476], [7.493, 3.725, 24.719], [3.718, 6.596, 20.48], [6.113, 0.223, 23.24], [7.523, 1.98, 22.758], [-0.129, 7.574, 18.27], [-0.248, 5.474, 22.957], [9.934, 3.721, 24.772], [1.224, 0.39, 21.037], [0.866, 0.223, 23.248], [8.781, 5.47, 24.344], [1.258, 6.325, 13.716], [9.898, 8.269, 16.492], [6.116, 7.223, 23.24], [7.893, 9.797, 15.417], [2.055, 5.495, 20.57], [1.023, 7.254, 21.13], [3.943, 7.988, 16.606], [2.275, 1.969, 22.766], [8.625, 3.941, 18.186], [4.997, 1.974, 22.952], [7.395, 9.023, 20.657], [8.675, 0.13, 20.452], [8.61, 1.394, 15.844], [6.512, 1.657, 18.889], [3.937, 0.607, 11.609], [1.707, 9.12, 15.016], [5.364, 2.023, 14.634], [6.243, 3.573, 21.169], [0.983, 5.942, 15.988], [0.098, 3.453, 17.54], [1.296, 2.254, 18.978], [3.786, 10.369, 10.539], [1.116, 6.14, 14.855], [2.814, 9.377, 14.809], [3.81, 3.997, 16.864], [6.418, 7.128, 20.998], [7.19, 4.935, 19.231], [5.628, 8.911, 15.857], [6.447, 1.602, 14.536], [8.546, 7.454, 14.294], [3.785, 5.033, 16.335], [2.896, 0.471, 12.379], [1.031, 3.406, 18.391], [8.277, 3.334, 12.045], [7.846, 3.144, 16.665]]}, "run_times": ["melt and quench of 2 cells with the learned potential PET-MAD, 64 runs (167 atoms): 2,391 to 5,762 s each on 4 vCPUs (AMD EPYC, Intel Xeon).", "r²SCAN relaxation, 122 runs (167 atoms): 195 to 1,183 s each on 16 vCPUs (AMD EPYC, Intel Xeon).", "HSE06 single point, 4 runs (167 atoms): 502 to 599 s each on 16 vCPUs (AMD EPYC).", "r²SCAN relaxation (167 atoms): 534 s on 16 vCPUs (AMD EPYC)."]}